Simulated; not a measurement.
{"formula": "EuAu3(CN)6·3H2O", "space_group": "P6_3/mcm", "property": "surface energy and work function", "of": {"face": "(1 0 -1 0)", "termination": "half a plane of Au, with 2 H at 0.14 Å beneath it as cut"}, "method": {"name": "r²SCAN+rVV10 on a slab", "program": "dft", "known_error": "In our r²SCAN tests on four faces of Fe and Ni, work functions were 0.25 to 1.0 eV too low, and Fe's mean surface energy matched measurement; other magnets' are untested."}, "notes": ["The slab was started in the crystal's magnetic order, and no other was tried at the face.", "Its f electrons can settle in other orbitals than the crystal's, which isn't checked directly. In our tests that moved a metal's surface energy by about 0.1 J/m², and made an oxide's far too high.", "The surface stress is rough: in our test on one face of a metal, it went from 0.8 to 1.9 N/m with the mesh and the thickness.", "The moments are sizes, for each element's outermost atoms, however deep those lie. Each is within a sphere whose radius is about 0.4 of its atom's shortest bond, so a change in that bond at the face changes the value by that alone.", "The cut leaves half of one plane on each side, and a face that ends in a whole plane can have very different values.", "The slab is bare and stoichiometric. A learned potential (PET-OMat) chose its cut and starting positions, from which r²SCAN+rVV10 relaxed it. A reconstruction may have been missed, and no other thickness was tried.", "The values leave out spin–orbit coupling.", "The remaining notes are on the crystal's structure and ground state.", "r²SCAN can make the volume of a compound of divalent Eu 5% too small. It also binds trivalent Eu too weakly, by about 0.6 eV for each Eu atom beyond its usual error, in our test against measurement."], "caution": "Some of these results are doubtful; see the notes after them.", "values": {"surface_energy_J_per_m2": 0.32, "work_function_eV": 6.01, "tensile_surface_stress_averaged_over_directions_N_per_m": 0.0, "outer_atoms_move_out_from_slab_middle_A": {"Au": -0.95}, "moment_within_spheres_of_topmost_atoms_μB": {"Eu": 6.11}, "their_moment_within_spheres_in_the_crystal_μB": {"Eu": 6.14}}, "structure": {"cell": {"a": 6.277, "c": 19.092}, "sites": [["Eu", "2a", 0, 0, 0.25], ["Au", "6f", 0.5, 0, 0], ["C", "12k", 0.361, 0, 0.0932], ["O", "6g", 0.6173, 0, 0.25], ["N", "12k", 0.2767, 0, 0.1473], ["H", "12k", 0.4755, 0, 0.7093]], "relaxed_in": "r²SCAN+rVV10", "starting_structure": "a measured one from the Crystallography Open Database", "slab": {"atoms": 100, "thickness_A": 10.9, "surface_cell": {"a": 6.27, "b": 19.09, "gamma": 90.0}}}, "ground_state": {"method": "r²SCAN+rVV10", "program": "dft", "energy_above_hull_meV_per_atom": 274, "magnetic_order": "ferromagnetic", "kind_of_order_is_decided_in_this_method": false}, "notes_on_the_results": {"notes": ["Those differ slightly, which adds to the error of any difference between the runs, and can by itself fail a check.", "Relaxing moves Au atoms by up to 1.8 Å, so the values are of a face that has rearranged, and may no longer end as it was cut.", "The atoms of so soft a crystal can stay where the learned potential left them, with forces under the limit, so the outer atoms' moves are unsure.", "The cut breaks 3.3 Au–C (1.98 Å) bonds per nm², besides 6.7 H···N (1.95 Å) hydrogen bonds, for the two new faces together.", "The remaining notes are on the crystal's structure and ground state.", "Its volume ends 7% smaller than in the measured structure from which it began.", "Its Eu has a moment of about 6 μB, which marks it as trivalent, or nearly so. The real trivalent ion has no moment in its ground state, since its orbital moment, which is left out here, cancels its spin. r²SCAN+rVV10 also puts its one empty majority-spin 4f level at or just above the Fermi level, which closes any real gap or makes it far too narrow.", "The magnetic order is undecided, since the lowest states are too close to rank with confidence.", "A distortion to a lower symmetry shifts atoms by up to 0.02 Å, which is averaged out in the structure that is given.", "The ground state's Fermi level lies about 0.2 eV below a gap of about 1.7 eV, with 2 holes between them for every 50 atoms. A functional without exact exchange, or a high symmetry, can spread out a carrier that the real crystal traps. r²SCAN puts europium's filled 4f states too high, which often closes a gap, and then makes its magnetic order unreliable. In that functional the crystal's electrons nearly fill whole bands, so the real one may well be a semiconductor.", "r²SCAN+rVV10 can choose the wrong magnetic order in a metal."]}, "run_times": {"this_property": ["The learned potential PET-OMat, first guess at the structure, which DFT may not use (100 atoms): 12 s on 4 vCPUs (Intel Xeon).", "The learned potential PET-OMat, screening and relaxations of candidate slabs, 4 runs: from 13 s (at most 96 atoms) to 26 min (at most 200 atoms, 7 faces) on 16 vCPUs, summing to 50 min.", "r²SCAN+rVV10 relaxation in a fixed cell (100 atoms, 12 k-points, spin-polarised, cell with vacuum, 8 steps): 11 min on 16 vCPUs (Intel Xeon).", "r²SCAN+rVV10 relaxation in a fixed cell, 2 runs (200 atoms, spin-polarised, cell with vacuum): 59 min (12 k-points, 18 steps) and 76 min (6 k-points, 21 steps) on 32 vCPUs (Intel Xeon).", "r²SCAN+rVV10 single point, 2 runs (100 atoms, spin-polarised): 3.9 min (189 k-points) and 5.2 min (27 k-points, cell with vacuum) on 16 vCPUs (AMD EPYC).", "r²SCAN+rVV10 single point, 3 runs (spin-polarised): from 7.8 min (100 atoms, 195 k-points) to 30 min (200 atoms, 15 k-points, cell with vacuum) on 32 vCPUs, summing to 48 min.", "r²SCAN+rVV10 single point (100 atoms, 162 k-points, spin-polarised): 12 min on 32 vCPUs (Intel Xeon).", "Together these used 123 vCPU-hours.", "These runs were for 3 cuts of its faces together."]}}